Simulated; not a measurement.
{"formula": "Cs3Nb2AsSe11", "space_group": "Cc", "property": "relaxed structure and ground state", "method": {"name": "PBEsol", "program": "dft", "in_general": "The crystal is relaxed with density functional theory in a plane-wave PAW code, using PBEsol, a GGA functional, with spin. DFT starts from a learned potential's guess (PET-MAD or PET-OMat) where that lies near the starting structure, and from the starting structure too where the guess goes far. A few collinear magnetic orders are tried wherever a moment survives, and the relaxation keeps the starting symmetry unless such an order lowers it. All this is at 0 K, for perfectly ordered crystals, without zero-point energy, spin–orbit coupling, a Hubbard U or long-range dispersion forces."}, "values": {"volume_Å3_per_atom": 30.78, "density_g_per_cm3": 4.85, "formation_energy_eV_per_atom": -0.759, "band_gap_eV": 1.11, "least_direct_gap_eV": 1.23, "magnetic_order": "none"}, "structure": {"cell": {"a": 15.072, "b": 13.87, "c": 10.092, "beta": 97.16}, "sites": [["Cs", "4a", 0, 0.0716, 0], ["Cs", "4a", 0.1047, 0.4208, 0.7658], ["Cs", "4a", 0.2507, 0.0713, 0.6635], ["Nb", "4a", 0.1951, 0.2347, 0.2753], ["Nb", "4a", 0.3755, 0.3073, 0.087], ["As", "4a", 0.4613, 0.1759, 0.8228], ["Se", "4a", 0.0267, 0.1626, 0.6647], ["Se", "4a", 0.0834, 0.3129, 0.0937], ["Se", "4a", 0.1091, 0.3358, 0.4368], ["Se", "4a", 0.1295, 0.0883, 0.3305], ["Se", "4a", 0.2032, 0.2185, 0.0189], ["Se", "4a", 0.2897, 0.4662, 0.0333], ["Se", "4a", 0.2967, 0.4066, 0.255], ["Se", "4a", 0.3189, 0.2624, 0.4751], ["Se", "4a", 0.3633, 0.1781, 0.2868], ["Se", "4a", 0.381, 0.1225, 0.0102], ["Se", "4a", 0.3949, 0.3317, 0.8339]], "relaxed_in": "PBEsol", "starting_structure": "a measured one from the Crystallography Open Database", "before_relaxation": {"space_group": "Cc", "cell": {"a": 15.254, "b": 13.748, "c": 10.187, "beta": 98.37}, "sites": [["Cs", "4a", 0, 0.0683, 0], ["Cs", "4a", 0.1088, 0.4239, 0.7581], ["Cs", "4a", 0.2521, 0.0761, 0.6726], ["Nb", "4a", 0.1986, 0.2302, 0.2736], ["Nb", "4a", 0.3805, 0.2973, 0.0875], ["As", "4a", 0.4662, 0.1649, 0.8272], ["Se", "4a", 0.0277, 0.1669, 0.6697], ["Se", "4a", 0.0895, 0.3078, 0.084], ["Se", "4a", 0.1156, 0.336, 0.4323], ["Se", "4a", 0.1316, 0.0873, 0.3293], ["Se", "4a", 0.2045, 0.2109, 0.0186], ["Se", "4a", 0.2949, 0.4583, 0.0279], ["Se", "4a", 0.3017, 0.4036, 0.2461], ["Se", "4a", 0.3247, 0.2558, 0.4738], ["Se", "4a", 0.3655, 0.17, 0.2918], ["Se", "4a", 0.3957, 0.1104, 0.0126], ["Se", "4a", 0.3973, 0.3198, 0.8341]]}}, "measured": ["Measured at an unlisted temperature: a = 15.254 Å, b = 13.748 Å, c = 10.187 Å and β = 98.37° (Do and Kanatzidis, Journal of Alloys and Compounds 381, 41, 2004; COD 1536475). The relaxed volume is 1.0% smaller. In the measured cell, the relaxed fractional coordinates put every atom within 0.23 Å of its measured place. One Cs atom's nearest As in the measured crystal lies at 4.08 Å, and in the relaxed one those two lie 4.22 Å apart. Either the calculation or the measurement may be at fault, since published coordinates are often much less sure than the cell."], "notes_on_the_results": {"notes": ["Relaxed Cs₃Nb₂AsSe₁₁: space group Cc, 34 atoms in the primitive cell, 30.78 Å³ per atom, 4.85 g/cm³", "Neighbours: Cs1 has 11 Se at 3.53 to 4.12 Å [1 more Se at 4.45 Å]. Cs2 has 12 Se at 3.53 to 4.51 Å and 1 As at 4.22 Å [1 more As at 4.90 Å]. Cs3 has 9 Se at 3.44 to 4.31 Å and 1 As at 3.67 Å [1 more Se at 4.45 Å]. Nb1 has 7 Se at 2.36 to 2.85 Å [distorted NbSe₇ pentagonal bipyramid]. Nb2 has 7 Se at 2.35 to 2.88 Å [distorted NbSe₇ pentagonal bipyramid]. As has 3 Se (1 at 2.38, 1 at 2.39 and 1 at 2.48 Å) and 2 Cs at 3.67 and 4.22 Å. Se1 and Se4 have 1 Nb at 2.35 to 2.36 Å and 4 Cs at 3.44 to 3.87 Å. Se2 has 1 Se at 2.43 Å, 1 Nb at 2.57 Å (Se–Se–Nb 63°) and 3 Cs (1 at 3.66, 1 at 3.68 and 1 at 4.08 Å). Se3 has 1 As at 2.38 Å, 1 Nb at 2.61 Å (As–Se–Nb 100°) and 2 Cs at 3.53 and 3.79 Å. Se5 has 1 Se at 2.43 Å, 2 Nb at 2.62 and 2.88 Å and 4 Cs at 3.66 to 4.31 Å. Se6 has 1 Se at 2.38 Å, 1 Nb at 2.58 Å (Se–Se–Nb 63°) and 3 Cs (1 at 3.54, 1 at 3.69 and 1 at 4.17 Å). Se7 has 1 Se at 2.38 Å, 2 Nb at 2.59 and 2.85 Å and 2 Cs at 3.70 and 3.77 Å. Se8 has 1 Se at 2.40 Å, 1 Nb at 2.60 Å (Se–Se–Nb 64°) and 2 Cs at 3.49 and 3.56 Å. Se9 has 2 Se at 2.40 and 2.94 Å, 2 Nb at 2.64 and 2.72 Å and 2 Cs at 3.92 and 3.98 Å. Se10 has 1 As at 2.48 Å, 1 Nb at 2.68 Å, 2 Se at 2.94 and 3.00 Å and 3 Cs (1 at 3.77, 1 at 3.86 and 1 at 4.03 Å). Se11 has 1 As at 2.39 Å, 1 Nb at 2.63 Å (As–Se–Nb 92°) and 4 Cs at 3.97 to 4.51 Å. The shortest Nb–Nb distance is 3.65 Å.", "Formation energy: −0.759 eV per atom, from bcc Cs (space group Im-3m), bcc Nb (space group Im-3m), grey As (space group R-3m) and trigonal Se (space group P3_121).", "Magnetism: no moments survive from a start with parallel spins.", "Band gap (PBEsol): 1.11 eV, indirect, from Γ to a point near k = (0.95, 0, −0.45). The least direct gap is 1.23 eV, at a point near k = (0.89, 0, −0.44). Here k is in the reciprocal axes of the conventional cell."]}, "run_times": {"this_calculation": ["The learned potential PET-MAD, first guess at the structure, which DFT may not use (34 atoms): 17 s on 4 vCPUs (AMD EPYC).", "PBEsol single point, 2 runs (34 atoms): 64 s (48 k-points) and 74 s (12 k-points, spin-polarised) on 16 vCPUs (Intel Xeon).", "PBEsol relaxation (34 atoms, 12 k-points, 12 steps): 70 s on 16 vCPUs (AMD EPYC).", "PBEsol single point with band energies, 3 runs (34 atoms, 12 k-points): from 35 s (bands at 15 k-points) to 69 s (bands at 49 k-points) on 16 vCPUs, summing to 2.4 min.", "Together these used 95 vCPU-minutes."]}}